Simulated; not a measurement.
{"what": "the Si 2p and C 1s XPS lines at a defect", "defect": "Si in place of C (an antisite)", "place": "6.8 Å into the 4H-SiC from interface 2, 4H-SiC(11-20) under SiO₂", "stack": "SiO₂ on 4H-SiC(11-20)", "series": ["XPS lines: Si on the C site of 4H-SiC in a stack of SiO₂ on 4H-SiC(11-20), by its depth at interface 2, 4H-SiC(11-20) under SiO₂"], "model": "The clean cell has 247 atoms and is 10.7 × 10.1 Å in the plane. It repeats 15 Å of 4H-SiC and 11 Å of amorphous SiO₂, with no vacuum. In the plane the 4H-SiC has r²SCAN's lattice constant (a = 3.078 Å). The film is one small, fully bonded network of about 2.2 g/cm³, which stands in for the glass. Interface 1 has seven Si–O, four C–Si and three C–O bonds to the film. Interface 2 has seven Si–O, five C–Si and two C–O bonds to the film. The cell is one of 48 networks that were annealed by switching bonds under a model of springs, with four H atoms on chosen sorts of site. The learned potential PET-MAD relaxed the lowest, and r²SCAN chose among eight for a low energy, a clean gap, a small field in the channel and a usual density. The cell was aged until 47 anneals and pushes with PET-MAD proposed nothing that r²SCAN put 0.01 eV lower. r²SCAN then relaxed its atoms and its period. A real interface has many local structures, and this is only one.", "method": "XPS binding energies by ΔSCF in VASP 6.6.1, with plane waves to 420 eV and PAW potentials, in the screened hybrid HSE06, the meta-GGA r²SCAN and the GGA PBEsol, each self-consistent. A binding energy is the total energy with one core electron taken from one atom, less the ground state's, with the atoms held. The valence electrons relax about the hole. The hole is spherical and has no spin, and the other core electrons are frozen, so there are no multiplets, spin–orbit splittings, satellites or widths. The structures were relaxed beforehand in our DFT code's HSE06. The runs have the one k-point (¼, ¼, ¼). The electron leaves the cell, and the hole's periodic images are removed by this study's own solution of Komsa and Pasquarello's model, with the layers' calculated optical permittivities. That leaves a lone hole at its nearest interface, with the thick layer on each side going on for ever, and with any layer of under 8.5 Å between them as it is. No layer has free carriers. The defect has the lowest form that a search found near its site, from starts that were built by rule or proposed by learned potentials. It's named as it was built, and its bonds show what it became. Only a few of the added and near atoms have a hole. Most near ones were picked for a bond to an added atom or for the largest change of their potential in our DFT code, so they aren't typical. Each charge has the spin that a search for lower electronic states found in our DFT code, and keeps it with the hole. Of the charges that stayed at the defect, those given are up to three that HSE06 has lowest as the Fermi level crosses the gap of 4H-SiC, with the one at its top, and the neutral one of a bare O vacancy. None under −4 was tried, and those over +4 only for some impurities and added protons. The defect's own images are removed by that model too, with static permittivities, and its cell is lined up with the clean stack at the far atoms. The PAW files are C, H, O and Si_GW. VASP's warning from BRMIX comes once, as a charged cell's run starts from neutral atoms' densities, and is harmless there. Where mixing didn't settle, a run went on by direct minimisation, and any error from FEXCP is that first try's.", "known_errors": "Against measurements, this study's HSE06 values (r²SCAN's at metals) were off on average by 0.32 eV (28.4%) in 55 shifts of atoms at interfaces or defects (with the right sign in 50 of the 51 of 0.3 eV or more), 0.33 eV (12.1%) in 16 shifts between layers (with the right sign in 16 of the 16 of 0.3 eV or more) and 0.42 eV (42% of a typical shift of 1 eV) in 38 lines counted from another element's or from a metal's Fermi level. Our marks are 25% with nine right signs in ten for each of the first two groups, and 0.5 eV for the third. By those, the first misses. Without GeO₂'s values, whose miss led us to change Ge's PAW file, the first group was 0.29 eV (26.6%) off, and the first misses. 49 more measured values have no calculated one. A measured peak's assignment to a bonding is itself often inferred, and some were measured on another shell, as Ga's and Ge's 3d. Of the shifts in the first two groups, Si's 36 were 0.20 eV (10.8%) off. As a test of the frozen core, HSE06's shifts between gas molecules were set against all-electron ΔSCF in PySCF: Si 2p was, on average over 5 shifts, 0.26 eV (12%) too large; C 1s was, on average over 6 shifts, 0.09 eV (2%) off, mostly too large. In r²SCAN, a cell of twice the area moved six shifts in three clean stacks by up to 0.04 eV (4% of a shift of 1 eV), and a 4 × 4 mesh of k-points by up to 0.01. A shift between two layers includes this model's interface dipole. Its error can only be judged from the band offsets, which have the functional's own error too. Over this study's defects the size checks average 0.02, 0.03 and 0.07 eV at charges 0, ±1 and ±2 (about 9, 3 and 6% of the initial-state changes), though far-reaching forms have none. At ±3 and ±4, where few have one, the correction for the defect's images averages 0.4 eV (25%). No higher charge has one, so those are the least sure. ", "notes": ["An unpaired electron splits the lines of the atoms that it lies on, and the values are of the mean.", "No value is given where it wasn't run, as r²SCAN's hole had drawn electrons into an empty level. That is so in HSE06 for Si248 in charge +1.", "No value is given where the hole pulls an empty level under the filled ones, and draws electrons into it, which sudden photoemission need not do. That is so in r²SCAN and PBEsol for Si248 in charge +1 and C90 in charge +1, and in HSE06, r²SCAN and PBEsol for Si71 in charge +1."], "conventions": "A shift is positive where the binding energy is higher, and counts from a layer's mean line in the clean stack: Si 2p and C 1s from that of the 4H-SiC. A mean line is that of the layer's regular inner atoms, with their mean initial state and the mean screening of up to three of them. A shift's initial-state part is that of the core's Kohn–Sham level in the ground state, and its final-state part is the rest, which comes from how the hole is screened. Each binding energy is calculated as a difference from the same line in a gas, and put on an absolute scale by the measured Si 2p at 107.3 eV in SiH₄ (as given in Ozaki, arXiv:1607.05544, 2016) and C 1s at 290.91 eV in CH₄ (as given in Huang, J. Chem. Theory Comput., 20, 7990, 2024). A shift uses no measured value. The valence edge of 4H-SiC is its bulk's, at the layer's middle in the clean stack, in each functional's own bands, and a crystal's includes spin–orbit coupling. Its distance from this cell's last filled level is our DFT code's, with r²SCAN's for PBEsol. A measurement from the Fermi level is higher by that level's height over the edge. An IAO charge is an atom's charge in our DFT code's intrinsic atomic orbitals, in HSE06, without the hole. Atoms keep their numbers in the clean stack. A depth counts from the plane that divides two layers, which an interface's own atoms can lie on either side of. Both interfaces are 4H-SiC(11-20) under SiO₂. Added atoms follow the last. A change is an atom's binding energy with the defect, less its own in the clean stack. Places in Å count from the defect's centre, with z across the layers. A size check is what a cell of twice the area, relaxed again, would add to a line's initial-state part, going by the potential at that atom in our DFT code's HSE06. The values don't include it.", "mean_lines_of_the_clean_stack": [{"line": "Si 2p", "layer": "4H-SiC", "inner_atoms": 48, "of_which_a_hole_counts_in_the_mean": 1, "shift_eV": "the zero", "Si 2p binding energy from the valence edge of 4H-SiC, eV": {"HSE06": 99.23, "r²SCAN": 99.61, "PBEsol": 99.81}, "standard_deviation_of_their_initial_state_shifts_in_PBEsol_eV": 0.04, "slope_of_the_layer's_initial_state_shifts_along_z_in_PBEsol_eV_per_nm": -0.04, "part of the line that is screening by the other layers, in the continuum model, eV": 0.04}, {"line": "C 1s", "layer": "4H-SiC", "inner_atoms": 48, "of_which_a_hole_counts_in_the_mean": 1, "shift_eV": "the zero", "C 1s binding energy from the valence edge of 4H-SiC, eV": {"HSE06": 281.5, "r²SCAN": 281.83, "PBEsol": 282.27}, "standard_deviation_of_their_initial_state_shifts_in_PBEsol_eV": 0.05, "slope_of_the_layer's_initial_state_shifts_along_z_in_PBEsol_eV_per_nm": -0.04, "part of the line that is screening by the other layers, in the continuum model, eV": 0.04}, {"line": "Si 2p", "layer": "amorphous SiO₂", "inner_atoms": 14, "of_which_a_hole_counts_in_the_mean": 3, "shift_eV": {"HSE06": 2.46, "r²SCAN": 2.53, "PBEsol": 2.36}, "Si 2p binding energy from the valence edge of 4H-SiC, eV": {"HSE06": 101.69, "r²SCAN": 102.14, "PBEsol": 102.17}, "standard_deviation_of_their_initial_state_shifts_in_PBEsol_eV": 0.17, "slope_of_the_layer's_initial_state_shifts_along_z_in_PBEsol_eV_per_nm": -0.17, "part of the line that is screening by the other layers, in the continuum model, eV": -0.17}], "the_same_atoms_in_the_clean_stack": [{"atom": "Si71", "place": "6.8 Å into the 4H-SiC from interface 2", "bonds_angstrom": {"C90": 1.884, "C70": 1.885, "C58": 1.89, "C72": 1.894}, "iao_charge": 1.05, "Si 2p shift, eV": {"HSE06": 0.04, "r²SCAN": 0.03, "PBEsol": 0.03}, "parts_of_PBEsol's_shift_eV": {"initial_state": 0.04, "final_state": -0.01}}, {"atom": "C90", "place": "6.9 Å into the 4H-SiC from interface 1", "bonds_angstrom": {"Si71": 1.884, "Si91": 1.885, "Si103": 1.888, "Si89": 1.889}, "iao_charge": -1.05, "C 1s shift, eV": {"HSE06": 0.03, "r²SCAN": 0.03, "PBEsol": 0.03}, "parts_of_PBEsol's_shift_eV": {"initial_state": 0.03, "final_state": 0.0}}], "with_the_defect": [{"charge": "+1", "net_spin_moment_mu_B": 1, "hirshfeld_spins_in_dft's_HSE06": {"Si71": 0.15, "Si248": 0.23}, "Fermi levels at which our DFT code's HSE06 has it lowest of the charges that stayed at the defect, in eV over the valence edge of 4H-SiC where that layer comes nearest, in a gap of 3.13 eV": [0.0, 0.26], "place": "6.9 Å into the 4H-SiC from interface 2", "new_bonds_angstrom": {"Si51–Si248": 2.18, "Si69–Si248": 2.16, "Si71–Si248": 2.25, "Si83–Si248": 2.17}, "atoms_with_a_hole": [{"atom": "Si248", "which": "added", "place": "6.9 Å into the 4H-SiC from interface 2", "bonds_angstrom": {"Si69": 2.163, "Si83": 2.17, "Si51": 2.177, "Si71": 2.253}, "iao_charge": -0.12, "size_check_eV": -0.01}, {"atom": "Si71", "which": "bonded to the added Si", "place": "6.8 Å into the 4H-SiC from interface 2", "bonds_angstrom": {"C72": 1.849, "C58": 1.85, "C90": 1.853, "Si248": 2.253}, "iao_charge": 0.91, "size_check_eV": 0.0}, {"atom": "C90", "which": "3.1 Å from the defect's centre", "place": "6.8 Å into the 4H-SiC from interface 1", "bonds_angstrom": {"Si71": 1.853, "Si89": 1.904, "Si91": 1.907, "Si103": 1.914}, "iao_charge": -1.02, "C 1s shift, eV": {"HSE06": 0.58}, "change_eV": {"HSE06": 0.55}, "size_check_eV": 0.0}], "near_atoms_angstrom": {"Si248": [0.0, 0.0, 0.0], "Si69": [0.08, -2.16, 0.02], "Si83": [-0.96, 0.77, 1.79], "Si51": [-0.94, 0.77, -1.81], "Si71": [2.12, 0.76, -0.03], "C76": [-1.76, -2.52, 0.0], "C96": [-2.68, 0.04, 1.57], "C64": [-2.67, 0.05, -1.59], "C50": [0.97, -2.55, -1.55], "C90": [2.73, 0.02, 1.55], "C82": [0.97, -2.55, 1.6], "Si65": [0.03, 3.16, 0.01], "C52": [-0.86, 2.62, -1.58], "C102": [0.03, 0.04, 3.18], "C58": [2.75, 0.02, -1.61], "C72": [1.86, 2.59, -0.02], "C38": [0.06, 0.03, -3.2]}, "PBEsol's initial-state changes of the near atoms' lines, with no hole, eV": {"Si69 2p": -0.03, "Si83 2p": -0.05, "Si51 2p": 0.02, "Si71 2p": 0.32, "C76 1s": 0.46, "C96 1s": 0.49, "C64 1s": 0.53, "C50 1s": 0.35, "C90 1s": 0.66, "C82 1s": 0.33, "Si65 2p": 0.59, "C52 1s": 0.41, "C102 1s": 0.37, "C58 1s": 0.61, "C72 1s": 0.63, "C38 1s": 0.41}}, {"charge": "0", "net_spin_moment_mu_B": 0, "Fermi levels at which our DFT code's HSE06 has it lowest of the charges that stayed at the defect, in eV over the valence edge of 4H-SiC where that layer comes nearest, in a gap of 3.13 eV": [0.27, 3.13], "place": "6.8 Å into the 4H-SiC from interface 2", "new_bonds_angstrom": {"Si51–Si248": 2.16, "Si69–Si248": 2.15, "Si71–Si248": 2.15, "Si83–Si248": 2.16}, "atoms_with_a_hole": [{"atom": "Si248", "which": "added", "place": "6.8 Å into the 4H-SiC from interface 2", "bonds_angstrom": {"Si69": 2.15, "Si71": 2.154, "Si51": 2.157, "Si83": 2.159}, "iao_charge": -0.27, "Si 2p shift, eV": {"HSE06": -3.09, "r²SCAN": -3.13, "PBEsol": -2.83}, "parts_of_PBEsol's_shift_eV": {"initial_state": -2.5, "final_state": -0.33}, "size_check_eV": 0.01}, {"atom": "Si71", "which": "bonded to the added Si", "place": "6.8 Å into the 4H-SiC from interface 2", "bonds_angstrom": {"C90": 1.878, "C58": 1.88, "C72": 1.88, "Si248": 2.154}, "iao_charge": 0.81, "Si 2p shift, eV": {"HSE06": -0.69, "r²SCAN": -0.7, "PBEsol": -0.63}, "parts_of_PBEsol's_shift_eV": {"initial_state": -0.46, "final_state": -0.17}, "change_eV": {"HSE06": -0.72, "r²SCAN": -0.74, "PBEsol": -0.66}, "parts_of_PBEsol's_change_eV": {"initial_state": -0.5, "final_state": -0.16}, "size_check_eV": 0.0}, {"atom": "C90", "which": "3.2 Å from the defect's centre", "place": "6.8 Å into the 4H-SiC from interface 1", "bonds_angstrom": {"Si91": 1.862, "Si71": 1.878, "Si89": 1.895, "Si103": 1.899}, "iao_charge": -1.04, "C 1s shift, eV": {"HSE06": 0.0, "r²SCAN": -0.01, "PBEsol": -0.01}, "parts_of_PBEsol's_shift_eV": {"initial_state": 0.05, "final_state": -0.06}, "change_eV": {"HSE06": -0.04, "r²SCAN": -0.04, "PBEsol": -0.03}, "parts_of_PBEsol's_change_eV": {"initial_state": 0.02, "final_state": -0.05}, "size_check_eV": 0.0}], "near_atoms_angstrom": {"Si248": [0.0, 0.0, 0.0], "Si69": [0.01, -2.15, 0.03], "Si71": [2.03, 0.73, -0.01], "Si51": [-1.0, 0.73, -1.77], "Si83": [-1.01, 0.73, 1.76], "C50": [0.92, -2.56, -1.54], "C76": [-1.81, -2.56, 0.01], "Si65": [0.0, 3.14, 0.02], "C90": [2.73, 0.02, 1.57], "C96": [-2.73, 0.02, 1.58], "C82": [0.92, -2.56, 1.6], "C52": [-0.91, 2.59, -1.56], "C64": [-2.73, 0.03, -1.59], "C58": [2.74, 0.01, -1.6], "C72": [1.83, 2.6, -0.01], "C102": [-0.01, 0.03, 3.18], "C38": [0.01, 0.01, -3.18]}, "PBEsol's initial-state changes of the near atoms' lines, with no hole, eV": {"Si69 2p": -0.46, "Si71 2p": -0.5, "Si51 2p": -0.5, "Si83 2p": -0.5, "C50 1s": 0.01, "C76 1s": 0.02, "Si65 2p": 0.19, "C90 1s": 0.02, "C96 1s": 0.02, "C82 1s": 0.01, "C52 1s": 0.03, "C64 1s": 0.02, "C58 1s": 0.01, "C72 1s": 0.03, "C102 1s": 0.02, "C38 1s": 0.03}}], "agreement_of_the_functionals_on_the_changes": {"margin": 0.1, "all methods": {"on_each_atom's_sign": {"agree": 1, "disagree": 0, "too_close_to_tell": 1}, "on_each_pair's_order": {"agree": 1, "disagree": 0}}, "r²SCAN against HSE06": {"on_each_atom's_sign": {"agree": 1, "disagree": 0, "too_close_to_tell": 1}, "on_each_pair's_order": {"agree": 1, "disagree": 0}, "mean_difference": -0.01, "mean_absolute_difference_as_percent_of_the_mean_size": 2.6, "mean_absolute_difference_in_changes_between_atoms_as_percent_of_their_mean_size": 2.9}, "PBEsol against HSE06": {"on_each_atom's_sign": {"agree": 1, "disagree": 0, "too_close_to_tell": 1}, "on_each_pair's_order": {"agree": 1, "disagree": 0}, "mean_difference": 0.035, "mean_absolute_difference_as_percent_of_the_mean_size": 9.2, "mean_absolute_difference_in_changes_between_atoms_as_percent_of_their_mean_size": 7.4}}, "median minutes for one hole on 32 CPUs, with each functional starting from the last one's orbitals": {"PBEsol": 2.8, "r²SCAN": 3.6, "HSE06": 15.5}, "run_times": ["single points of the ground state in VASP, in PBEsol, then r²SCAN, then HSE06, 3 runs (247 atoms): 1,082 to 2,646 s each on 32 vCPUs (AMD EPYC, Intel Xeon).", "single points with a core hole in VASP, in PBEsol, then r²SCAN, then HSE06, 12 runs (247 atoms): 1,013 to 3,338 s each on 32 vCPUs (AMD EPYC, Intel Xeon).", "single points with a core hole in VASP, in PBEsol, then r²SCAN (247 atoms): 833 s on 32 vCPUs (AMD EPYC)."]}